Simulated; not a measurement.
{"formula": "BPO4", "space_group": "I-4", "property": "point defect", "of": {"defect": "Be on B's site"}, "method": {"name": "HSE06 supercell at one k-point, with the atoms held where r²SCAN left them after a search in PBEsol, and corrected for its size", "program": "VASP 6.6.1, with our DFT code for the band gap and the permittivities, and pydefect 0.10.1 for the correction", "known_error": "Only two deep acceptors' levels were checked, which were 0.06 and 0.13 eV deeper than measured; it binds localised holes less deeply than our study in r²SCAN, by up to 2 eV in the widest gaps."}, "notes": ["Charges from +3 to −1 were calculated, in a supercell of 78 atoms whose images lie 9.7 Å apart. There, at one mean-value k-point, away from Γ, VASP relaxed 15 defect structures with PBEsol, and then, with r²SCAN, the best at each charge that the defect held. A relaxation stops, often at its first step in the second functional, once it is predicted to gain under 4 meV more in the first or 8 meV in the second, and that gain is counted. One that runs out of steps may have up to 50 meV left. The size correction (after Kumagai and Oba) uses a static permittivity of 4.6 to 5.1 by axis.", "Only the nearest neighbours are listed, so longer bonds may be left out.", "The remaining notes are on the crystal's structure and ground state.", "The gap in r²SCAN is typically 20 to 30% too narrow, by our tests."], "caution": "Some of these results are doubtful; see the notes after them.", "structure": {"cell": {"a": 4.351, "c": 6.66}, "sites": [["B", "2a", 0, 0, 0], ["P", "2c", 0, 0.5, 0.25], ["O", "8g", 0.1387, 0.2414, 0.1231]], "relaxed_in": "r²SCAN", "starting_structure": "a measured one from the Crystallography Open Database"}, "values": {"host_band_gap_eV": 9.52, "stable_charges": [0, -1], "further_charges_may_be_stable": true, "transition_levels": [{"charges": "0/-1", "above_valence_band_eV": 1.31, "below_conduction_band_eV": 8.21}]}, "ground_state": {"method": "r²SCAN", "program": "our DFT code", "energy_above_hull_meV_per_atom": 0, "magnetic_order": "none"}, "notes_on_the_results": {"notes": ["VASP then ran HSE06 on two of the defect's structures and on the perfect cell, with the atoms held. Those are the states that were stable in r²SCAN or might become so, and the hybrid hasn't tested any other charge. The valence-band top is the perfect cell's highest level, moved by r²SCAN's step from its k-point to the true top, and the gap of 9.5 eV is HSE06's by our DFT code.", "As the Fermi level rises through the gap, the defect's charge goes from 0 to −1. (0/−1) lies 1.31 eV above the valence-band top and 8.21 eV below the conduction-band bottom. No positive state was found to be stable in the gap (but no starting structure put a second hole into the first one's distortion).", "Counting from the valence-band top, the study from r²SCAN's energies, in the same gap, has (0/−1) at 2.50 eV. That study's energy at a charge of 0 isn't plain r²SCAN's, whose self-interaction tends to spread a carrier. The trapped hole's energy is taken from its orbital, as calculated in the same structure without that carrier.", "At a charge of −1, it has 4 O at 1.60 Å, where B had 4 O at 1.46 Å. At a charge of 0, with one unpaired electron and 73% of the atoms' spin on one O, it has 4 O at 1.55 to 1.77 Å, where B had 4 O at 1.46 Å.", "With self-interaction taken out, the study in r²SCAN traps a hole 2.50 eV from the valence-band top, at a charge of 0. Methods can differ by half an eV or more on such a carrier, even on one structure.", "HSE06 often makes so wide a gap too narrow, by a few tenths of an eV or, in the widest, by over 2 eV, so levels may lie further from one edge or both than is given, and one just inside the true gap may be missed."]}, "run_times": {"this_property": ["Our DFT code, r²SCAN single point (6 atoms, 144 k-points): 3 s on 4 vCPUs (AMD EPYC).", "Our DFT code, HSE06 single point with band energies (6 atoms, 75 k-points, bands at 4 k-points): 16 s on 16 vCPUs (AMD EPYC).", "Our DFT code, r²SCAN single point with band energies (6 atoms, 7×7×7 k-mesh, bands at 4 k-points): 8 s on 4 vCPUs (AMD EPYC).", "Our DFT code, r²SCAN DFPT Γ-point phonons, permittivity and Born charges with their ground state (6 atoms, 144 k-points, further k-points of its own for the field's response): 12 s on 4 vCPUs (AMD EPYC).", "pydefect, finite-size charge corrections, 24 runs: 2 to 3 s each on 4 vCPUs (AMD EPYC), summing to 49 s.", "Its runs, timed or not, include those on the perfect crystal, and the semilocal search for the defect's structures."]}}